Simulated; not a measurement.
{"formula": "Li6PuO6", "space_group": "R-3m", "property": "magnetic ground state among collinear orders", "method": {"name": "r²SCAN+U (U = 1 eV on Pu)", "program": "dft", "known_error": "Our tests don't give its error for the magnetic order of a compound of Np or Pu, and it can choose the wrong order, or give one to a crystal that really has none."}, "notes": ["The moments are spins alone, and a site's is that within a sphere whose radius is about 0.4 of its atom's shortest bond.", "The values with spin–orbit coupling rest on a further run, with no atom moved and the spins started along c. All the others leave it out. A small change in an actinide's spin doesn't show that the coupling matters little.", "The moments on plutonium are the spins alone, without the orbital moment, which opposes the spin and is usually as large or larger. The real moments on plutonium, and their order, may be quite different, or they may vanish.", "With spin–orbit coupling a gap in r²SCAN+U is usually too narrow, so it needn't be nearer the real one than the gap without."], "caution": "Some of these results are doubtful; see the notes after them.", "structure": {"cell": {"a": 8.315, "c": 7.346}, "sites": [["Li", "18f", 0.3531, 0, 0], ["Pu", "3a", 0, 0, 0], ["O", "18h", 0.1229, 0.8771, 0.1475]], "relaxed_in": "r²SCAN+U (U = 1 eV on Pu)", "starting_structure": "a calculated one, made by putting other elements into a structure from the Materials Project or the Crystallography Open Database and relaxing it with the learned potential PET-OMat"}, "values": {"magnetic_order": "antiferromagnetic", "kind_of_order_is_decided_in_this_method": true, "net_moment_μB_per_formula_unit": 0.0, "site_moments_μB": {"Pu": [2.15, -2.15], "O": [0.08, -0.08]}, "with_spin_orbit": {"sizes_of_spin_moments_μB": {"Pu": 1.98}}, "without_it_on_the_same_k_points": {"sizes_of_spin_moments_μB": {"Pu": 2.15}}, "list_of_orders": [{"order": "the ground state's order (spins opposed in all of the Pu–Pu pairs at 5.39 Å)", "energy_meV_per_magnetic_atom": -1.8}, {"order": "spins opposed in half of the Pu–Pu pairs at 5.39 Å", "energy_meV_per_magnetic_atom": -1.5}, {"order": "spins opposed in 2/3 of the Pu–Pu pairs at 5.39 Å", "energy_meV_per_magnetic_atom": -1.5}, {"order": "spins opposed in 1/3 of the Pu–Pu pairs at 5.39 Å", "energy_meV_per_magnetic_atom": -1.1}, {"order": "parallel spins", "energy_meV_per_magnetic_atom": 0}]}, "ground_state": {"method": "r²SCAN+U", "program": "dft", "energy_above_hull_meV_per_atom": 0}, "notes_on_the_results": {"notes": ["By their coarse meshes of k-points, the list's energies can be several meV off.", "Spins are opposed in all of the Pu–Pu pairs at 5.39 Å and in none at 6.86 Å. The spins form alternating (001) layers, 2.4 Å apart.", "This is the lowest state found from six collinear starts. The list's distances and energies, per Pu, are from rougher runs with fewer k-points, on the structure relaxed from parallel spins. With the full k-points, and relaxed only where that promised a gain, this state lies 1.6 meV per Pu below parallel spins. Relaxing this order promised next to no gain, so its structure is the one to which the parallel start relaxed. The list leaves out the state without moments, which lies at +423.", "The electrons with a U may settle in several states, and this is the lowest that a search found in this cell."]}}